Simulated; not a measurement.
{"formula": "DyIrSi", "space_group": "Pnma", "property": "plasma frequency and Fermi velocity", "method": {"name": "r²SCAN", "program": "Our DFT code and BoltzTraP2 26.3.1", "known_error": "In our tests on 28 metals, its plasma frequencies missed the measured ones by 13% in the median and were mostly too high, most of all in the magnets Fe and FeSn, at 1.7 and 2.6 times the measured."}, "notes": ["BoltzTraP2 interpolated the bands from 168 irreducible k-points. The sums over the Fermi surface are at 300 K, without spin–orbit coupling. The plasma frequency is Drude's, unscreened. All electrons are taken to have one mean free path λ, which isn't calculated. Correlations that make electrons heavier are left out.", "The remaining notes are on the crystal's structure and ground state.", "Dy is calculated as trivalent, with its 4f electrons held in the core, so their moment and levels are left out. Its PAW file is pslibrary's, regenerated with an added f projector that was set by agreement with VASP.", "The ground state's values with spin–orbit coupling are our DFT code's without it, plus the changes that VASP finds in r²SCAN, since our DFT code can't add it with our PAW files that hold 4f electrons in the core."], "structure": {"cell": {"a": 6.856, "b": 4.228, "c": 7.361}, "sites": [["Dy", "4c", -0.0013, 0.25, 0.1869], ["Ir", "4c", 0.1553, 0.25, 0.5675], ["Si", "4c", 0.2999, 0.25, 0.8907]], "relaxed_in": "r²SCAN", "starting_structure": "a measured one from the Crystallography Open Database"}, "values": {"plasma_frequency_eV": 2.8, "rms_fermi_velocity_1e5_m_per_s": 4.01, "resistivity_times_mean_free_path_1e-16_ohm_m2": 26.5, "lowest_plasma_frequency_eV": 2.34, "highest_plasma_frequency_eV": 3.2, "resistivity_times_mean_free_path_along_best_axis_1e-16_ohm_m2": 19.9, "resistivity_times_mean_free_path_along_worst_axis_1e-16_ohm_m2": 33.9}, "ground_state": {"method": "r²SCAN", "program": "our DFT code", "energy_above_hull_meV_per_atom": 0, "magnetic_order_without_4f_moments": "none"}, "notes_on_the_results": {"notes": ["The plasma frequency is 3.20 eV along b, 2.79 along c and 2.34 along a, with a root mean square of 2.80. On their own k-mesh, these sums have 0.33 states per eV and atom at the Fermi level.", "The resistivity times λ is 19.9 × 10⁻¹⁶ Ω m² along b, 29.9 along c and 33.9 along a, with a harmonic mean of 26.5."]}, "run_times": {"this_property": ["Our DFT code, r²SCAN single point with band energies, 3 runs (12 atoms, 224 k-points): from 7 s (bands at 72 k-points) to 16 s (bands at 320 k-points) on 16 vCPUs (AMD EPYC), summing to 39 s.", "BoltzTraP2, band interpolation and Boltzmann transport, 2 runs (12 atoms): 3 s (7 bands, 72 irreducible k-points) and 4 s (8 bands, 168 irreducible k-points) on 4 vCPUs (AMD EPYC).", "Together these used 11 vCPU-minutes."]}}